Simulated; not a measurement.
{"formula": "Sr6IrBi2", "space_group": "P-62m", "property": "orbital make-up of the electronic states", "method": {"name": "r²SCAN+rVV10, with Löwdin's projections of the states", "program": "our DFT code", "known_error": "In our tests on 61 crystals, our DFT code and VASP agreed within 0.05 eV on a centre and 1 point on a share nine times in ten, but another choice of orbitals often changes a share by 10 to 60% of itself, and typically moves a centre by 0.1 eV, or by 0.3 for an early metal's d and 0.7 for a metal's p."}, "notes": ["Our DFT code projects the states on free atoms' orbitals, made orthogonal by Löwdin's method, and our own script averages over energy, so counts and shares are approximate.", "A shell's centre is the mean energy of the middle 80% of its filled states, over all its element's atoms, and its marks are the means around their 10% and 90% points. Its count includes its share of the bonds, so a formally empty shell has one too.", "Energies are from the Fermi level, and states are counted down to −12 eV, or −17 for Bi 6s and Bi 6p. A shell may have gaps between its marks, so its centre is a mean and needn't be a level. Weight in a distant band can pull a mark far out, and the centre too.", "Densities of states are of both spins, and are converged to about 5%, except beside narrow peaks and in dips. Those at the Fermi level are averaged over about 0.1 eV, so beside a steep edge they take in its tail.", "The rest of the states lies in shells that aren't named, such as most elements' outer s, or in no orbital, as between the atoms. Most metals' empty p shells aren't projected on, so their neighbours' counts and shares take in part of that weight.", "The empty d shell of Sr is projected on for the shares, and not for the counts.", "The d shell of Sr is wide enough to take in part of the neighbours' states, so its weight at the Fermi level can be too high.", "These states are calculated without spin–orbit coupling, which would split Bi 6p and Ir 5d.", "The remaining notes are on the crystal's structure and ground state.", "r²SCAN+rVV10 can give a metal moments that are too large, or that the real one lacks, and can choose the wrong order."], "caution": "The crystal's structure or ground state is in some doubt; see the notes after the results.", "values": {"filled_shells": {"Ir 5d": {"electrons_per_atom": 8.8, "centre_eV": -1.85, "lower_mark_eV": -2.1, "upper_mark_eV": -1.7}, "Bi 6s": {"electrons_per_atom": 1.9, "centre_eV": -10.97, "lower_mark_eV": -11.1, "upper_mark_eV": -10.0}, "Bi 6p": {"electrons_per_atom": 4.9, "centre_eV": -2.46, "lower_mark_eV": -3.3, "upper_mark_eV": -1.5}}, "states_at_the_fermi_level_per_eV_per_atom": 0.29, "mean_states_per_eV_per_atom_in_ranges_from_the_fermi_level": {"−1.5 to 0 eV": 0.25, "−0.3 to 0 eV": null, "0 to 0.3 eV": 0.83, "0 to 1.5 eV": 0.92}, "shares_at_the_fermi_level_percent": {"Sr 4d": 59, "Bi 6p": 7, "Ir 5d": 3, "Bi 6s": 1, "the rest": 31}, "states_at_the_fermi_level_per_eV_per_atom_of_its_element": {"Sr 4d": 0.25, "Ir 5d": 0.076, "Bi 6s": 0.01, "Bi 6p": 0.085}}, "structure": {"cell": {"a": 8.756, "c": 4.783}, "sites": [["Sr", "3f", 0.3982, 0, 0], ["Sr", "3g", 0.7609, 0, 0.5], ["Ir", "1a", 0, 0, 0], ["Bi", "2d", "1/3", "2/3", 0.5]], "relaxed_in": "r²SCAN+rVV10", "starting_structure": "a calculated one from the Alexandria database"}, "ground_state": {"method": "r²SCAN+rVV10", "program": "our DFT code", "energy_above_hull_meV_per_atom": 66, "magnetic_order": "antiferromagnetic"}, "notes_on_the_results": {"notes": ["No value is given for the mean density of states from −0.3 to 0 eV, since the k-mesh may be too coarse for it.", "Within 1.5 eV of the Fermi level the density of states, per eV and atom and averaged over about 0.1 eV, is highest (1.50) at +1.15 eV.", "The remaining notes are on the crystal's structure and ground state.", "The ground state leaves out spin–orbit coupling, which is strong on Ir, and can change or remove the moments, and with them the order and any gap."]}, "run_times": {"this_property": ["Our DFT code, r²SCAN+rVV10 single point with density of states, 4 runs (18 atoms, 100 k-points, 567-point k-mesh for the density of states, spin-polarised): 3.0 to 4.3 min each on 16 vCPUs (Intel Xeon), summing to 14 min.", "Of these, the runs added for the analysis of the shells (methods run: r²SCAN+rVV10) used 2.0 vCPU-hours.", "Of these, the runs added for the analysis of the Fermi level (methods run: r²SCAN+rVV10) used 1.8 vCPU-hours.", "A calculation may also rest on runs that weren't added for it."]}}